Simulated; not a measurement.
{"formula": "TiSnS2", "space_group": "P3m1", "property": "plasma frequency and Fermi velocity", "method": {"name": "r²SCAN+rVV10", "program": "The DFT code and BoltzTraP2 26.3.1", "known_error": "In our tests on 28 metals, its plasma frequencies missed the measured ones by 13% in the median and were mostly too high, most of all in the magnets Fe and FeSn, at 1.7 and 2.6 times the measured."}, "notes": ["BoltzTraP2 interpolated the bands from 290 irreducible k-points. The sums over the Fermi surface are at 300 K, without spin–orbit coupling. The plasma frequency is Drude's, unscreened. All electrons are taken to have one mean free path λ, which isn't calculated. Correlations that make electrons heavier are left out."], "caution": "The crystal's structure or ground state is in some doubt; see the notes after the results.", "values": {"plasma_frequency_eV": 5.03, "rms_fermi_velocity_1e5_m_per_s": 5.84, "resistivity_times_mean_free_path_1e-16_ohm_m2": 12.6, "lowest_plasma_frequency_eV": 3.14, "highest_plasma_frequency_eV": 5.74, "resistivity_times_mean_free_path_along_best_axis_1e-16_ohm_m2": 10.2, "resistivity_times_mean_free_path_along_worst_axis_1e-16_ohm_m2": 23.7}, "structure": {"cell": {"a": 3.373, "c": 8.369}, "sites": [["Ti", "1a", 0, 0, 0], ["Sn", "1b", "1/3", "2/3", 0.4932], ["S", "1b", "1/3", "2/3", 0.1741], ["S", "1c", "2/3", "1/3", 0.8281]], "relaxed_in": "r²SCAN+rVV10", "starting_structure": "a calculated one from the Alexandria database"}, "ground_state": {"method": "r²SCAN+rVV10", "program": "dft", "energy_above_hull_meV_per_atom": 53, "magnetic_order": "none"}, "notes_on_the_results": {"notes": ["The plasma frequency is 5.74 eV in the ab plane and 3.14 along c, with a root mean square of 5.03. On their own k-mesh, these sums have 0.58 states per eV and atom at the Fermi level.", "The resistivity times λ is 10.2 × 10⁻¹⁶ Ω m² in the ab plane and 23.7 along c, with a harmonic mean of 12.6.", "The remaining notes are on the crystal's structure and ground state.", "Another structure of this formula, one from Alexandria in space group R-3m, lies 22 meV per atom below the crystal."]}, "run_times": {"this_property": ["r²SCAN+rVV10 single point with band energies, 3 runs (4 atoms, 576 k-points): from 16 s (bands at 119 k-points) to 25 s (bands at 290 k-points) on 4 vCPUs (Intel Xeon), summing to 65 s.", "BoltzTraP2, band interpolation and Boltzmann transport, 2 runs (4 atoms, 3 bands): 7 s (119 irreducible k-points) and 10 s (290 irreducible k-points) on 4 vCPUs (Intel Xeon).", "Together these used 5.5 vCPU-minutes."]}}